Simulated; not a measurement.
{"formula": "MgAl2O4", "space_group": "Fd-3m", "property": "a dopant's or impurity's charge states, levels and formation energy", "of": {"defect": "Gd on Mg's site"}, "series": ["Guests on Mg's site in MgAl2O4 (Fd-3m)", "Gd on Mg's site in different crystals"], "results": {"r²SCAN": {"method": {"name": "r²SCAN supercell at one k-point, searched from several starting structures in PBEsol, corrected for its size, and set against HSE06's band edges, with the energies of the states that are stable or nearly so from a larger supercell of 182 atoms, with the 4f electrons of Gd held in the core, as many as Gd³⁺ has", "program": "VASP 6.6.1 for the supercells and the alignment of the band edges, and our DFT code for the host's permittivities, gap in HSE06 and competing phases, with our own scripts for the search, the relaxations and the size correction", "known_error": "As it's run here, 16 levels of single donors were 0.12 eV from measured ones on average, or 39% of their mean depth. It gave no value for 4 more, which may be the harder ones. The tests of the method as it's run here weren't blind: the calculation, and our rules for which values count, were refined after results on those cases had been seen, though nothing was fitted to them. With earlier builds and no larger supercell, a blind test missed our pass mark on 20 donors, whose depths were 0.15 eV from measured ones on average (75% of the mean depth). Any level at which the 4f shell of Gd gains or loses an electron is missing, and so is any charge that needs one. Formation energies were checked only for 8 interstitial 3d metals in Si, and were 0.43 eV (16%) from measured ones on average, and mostly too low.", "formation_energies": "They are VASP's, all raised by 0.20 eV, which is our DFT code's difference from it on single points at a charge of +1, each with its own elements. That is because VASP's PAW files here are lighter."}, "values": {"host_band_gap_in_HSE06_eV": 7.18, "stable_charges": [1, 0], "further_charges_may_be_stable": true, "transition_levels": [{"charges": "+1/0", "rests_on": "the carrier's orbital in the distorted cell without it, which avoids self-interaction", "above_valence_band_eV": 6.83, "below_conduction_band_eV": 0.36, "kind": "electron localised at the defect"}], "formation_energy_with_fermi_level_at_valence_band_top_eV": {"+1": -2.8, "0": 4.03, "-1": 12.0}, "formation_energy_with_fermi_level_in_mid_gap_eV": 0.79, "growth_for_these_energies": {"favours_the_defect": "most", "chemical_potentials_from_elements_at_0_K_eV": {"Gd": -1.64, "Mg": -0.8}, "in_equilibrium_with": ["solid GdAl₃ from the Materials Project", "solid Al₂O₃ from the Materials Project", "solid Gd₃Al₅O₁₂ from the Materials Project"]}, "unpaired_electrons_outside_4f_shells": {"+1": 0, "0": 1}, "capture_of_a_carrier": {"charge_before": 0, "captures": "hole", "zero_phonon_line_eV": 6.83, "relaxation_energy_eV": 1.22, "mean_phonon_energy_meV": 72, "huang_rhys_factor": 17.1, "classical_barrier_to_nonradiative_capture_eV": 6.4, "emission_peak_if_radiative_eV": 5.6, "emission_width_at_300_K_eV": 0.74}}, "bader_charges": {"method": "Bader's partition of r²SCAN's density in our DFT code, on VASP's structures and spins, in units of e. They are usually much smaller than formal charges.", "by_the_cell's_charge": {"+1": {"guest": 2.15, "atom_that_it_replaces": 1.75, "nearest_neighbours": [{"element": "O", "count": 4, "mean_charge": -1.64, "in_the_perfect_crystal": -1.73}]}}}, "second_code": {"method": "Our DFT code repeated the stable states in r²SCAN as single points on VASP's structures and spins, with its own PAW files and its own energies of the elements. It then searched each for a lower electronic state, with the spin free and the atoms held. The structures, the band edges, any change in a larger supercell and any hydrogen-like estimate are taken from the first calculation, so those aren't checked. For a localised carrier only the closed shell at its structure was repeated, since its energy is taken from that.", "levels_above_valence_band": {"(+1/0)": {"VASP_eV": 6.83, "dft_eV": 6.78, "difference_as_percent_of_the_gap": -0.6}}, "formation_energy_from_the_elements_in_mid_gap": {"VASP_eV": -0.25, "dft_eV": -0.04, "difference_as_percent": 82.6}, "search_by_charge": {"+1": "It found no state more than 0.05 eV lower."}}}, "HSE06": {"method": {"name": "HSE06 supercell at one k-point, with the atoms relaxed from where r²SCAN left them after a search in PBEsol, and corrected for its size, with r²SCAN's changes of energy in a larger supercell of 182 atoms, with the 4f electrons of Gd held in the core, as many as Gd³⁺ has", "program": "Our DFT code, after the semilocal runs in VASP 6.6.1, with our own scripts for the search, the relaxations and the size correction", "known_error": "As it's run here, 19 levels of single donors were 0.10 eV from measured ones on average, or 32% of their mean depth. It gave no value for 1 more, which may be the harder ones. The tests of the method as it's run here weren't blind: the calculation, and our rules for which values count, were refined after results on those cases had been seen, though nothing was fitted to them. With an earlier build of VASP, no larger supercell and the atoms held, a blind test missed our pass mark on 20 donors, whose depths were 0.13 eV from measured ones on average (59% of the mean depth). Any level at which the 4f shell of Gd gains or loses an electron is missing, and so is any charge that needs one."}, "values": {"host_band_gap_eV": 7.18, "stable_charges": [1, 0], "further_charges_may_be_stable": true, "transition_levels": [{"charges": "+1/0", "above_valence_band_eV": null, "below_conduction_band_eV": null}]}}, "DD-RSH-CAM": {"method": {"name": "DD-RSH-CAM supercell at one k-point, with the atoms relaxed from where r²SCAN left them after a search in PBEsol, and corrected for its size, with r²SCAN's changes of energy in a larger supercell of 182 atoms, with the 4f electrons of Gd held in the core, as many as Gd³⁺ has", "program": "Our DFT code, after the semilocal runs in VASP 6.6.1, with our own scripts for the search, the relaxations and the size correction", "known_error": "As it's run here, 20 levels of single donors were 0.15 eV from measured ones on average, or 50% of their mean depth, and mostly too deep. The tests of the method as it's run here weren't blind: the calculation, and our rules for which values count, were refined after results on those cases had been seen, though nothing was fitted to them. With an earlier build of VASP, no larger supercell and the atoms held, a blind test missed our pass mark on 17 donors, whose depths were 0.19 eV from measured ones on average (79% of the mean depth). Any level at which the 4f shell of Gd gains or loses an electron is missing, and so is any charge that needs one."}, "values": {"host_band_gap_eV": 9.23, "stable_charges": [1, -1], "further_charges_may_be_stable": true, "transition_levels": [{"charges": "+1/-1", "above_valence_band_eV": 8.75, "below_conduction_band_eV": 0.49}]}}}, "agreement": "The functionals r²SCAN, HSE06 and DD-RSH-CAM agree that this defect can turn positive (a donor level), but not on whether it can also turn negative (an acceptor level): in r²SCAN and HSE06 it is stable at a charge of +1 and 0; in DD-RSH-CAM at +1 and −1. A level counts here however deep it is, and needn't dope the crystal. Further charges may be stable in each. No level has a value in two of them. Levels that aren't settled in HSE06 are left out of this comparison, and may differ more. These results aren't independent: the hybrids start from r²SCAN's structures and spins, or from each other's, and try no other charge, and r²SCAN takes HSE06's band edges.", "formation_energy_from_the_elements_in_mid_gap": {"about": "The guest comes from its element at 0 K, and any atom that it replaces returns to its own, so no compound limits their chemical potentials. The Fermi level is in the middle of HSE06's gap, and each method has its own lowest charge there. The elements have r²SCAN's structures and magnetic orders in each method, but for weak moments and moves worth under 0.05 eV, and any change that r²SCAN found in a larger supercell is added in each. Unless it's noted otherwise, the r²SCAN and rev-vdW-DF2 values are VASP's, shifted by our DFT code's difference from it on single points in r²SCAN. The HSE06 value comes from the same code and supercells as its levels, with no dispersion forces. The rev-vdW-DF2 value comes from single points in VASP on r²SCAN's structures and spins, at each charge within 0.5 eV of the lowest in r²SCAN. HSE06's and rev-vdW-DF2's formation energies haven't been checked against measurements. The shift of VASP's values is 0.20 eV upwards. The 4f electrons of Gd are held in the core, in the metal too, which may move all these values alike by some tenths of an eV.", "r²SCAN": {"program": "VASP, shifted towards our DFT code", "charge": 1, "energy_eV": -0.04}, "HSE06": {"program": "our DFT code", "charge": 1, "energy_eV": -0.03, "by_charge_with_fermi_level_at_valence_band_top_eV": {"+1": -3.62}}, "rev-vdW-DF2": {"program": "VASP, shifted towards our DFT code", "charge": 1, "energy_eV": 0.28}, "agreement": {"on_the_sign": "too near zero to tell", "spread_eV": 0.32, "spread_as_percent_of_the_mean_size": 274}}, "explaining_quantities": {"about": "These are for the first supercell, and the charges that came out stable, except those whose energy is only an estimate. Each functional relaxes from the last one's structure, and stops once it's predicted to gain under 8 meV more (16 in r²SCAN, after its first step), so distances may be a few hundredths of an Å off its own minimum, or still the last one's. One k-point can split bonds that should be equal, by as much as 6% for a soft centre in a narrow gap, and so a splitting of that size doesn't show a real distortion. A guest's move off its site may be false too. Orbitals are Kohn–Sham ones at the supercell's one k-point, which misses the band edges, and count from that functional's own valence-band top with no correction for the cell's charge, so they aren't transition levels. The nearest atoms needn't all be bonded.", "host_band_edges_on_r²SCAN's_structure_with_the_mean_potentials_aligned": {"r²SCAN": {"valence_band_top_eV": 0.0, "conduction_band_bottom_eV": 6.2}, "HSE06": {"valence_band_top_eV": -0.86, "conduction_band_bottom_eV": 6.32}}, "host_static_permittivity_in_r²SCAN_principal_values": [8.0, 8.0, 8.0], "r²SCAN": {"moments_and_shares": "within VASP's atomic spheres", "nearest_atoms_of_the_replaced_atom_Å": {"O": [1.94, 1.94, 1.94, 1.94]}, "by_charge": {"+1": {"no_atom_moved_in_this_functional": true, "nearest_atoms_Å": {"O": [2.08, 2.08, 2.08, 2.09]}, "guest_off_its_site_Å": 0.01, "largest_move_of_a_host_atom_Å": 0.14, "the_cell's_moment_μB": 0, "highest_filled_orbital": {"eV": -0.06, "percent_on_the_guest": 1}, "lowest_empty_orbital": {"eV": 6.89, "percent_on_the_guest": 10}}, "0": {"nearest_atoms_Å": {"O": [2.06, 2.08, 2.21, 2.22]}, "guest_off_its_site_Å": 0.24, "largest_move_of_a_host_atom_Å": 0.26, "percent_of_the_trapped_carrier_on_the_guest": 73}}}, "HSE06": {"moments_and_shares": "Hirshfeld's and Voronoi's, in our DFT code", "nearest_atoms_of_the_replaced_atom_Å": {"O": [1.94, 1.94, 1.94, 1.94]}, "by_charge": {"+1": {"nearest_atoms_Å": {"O": [2.09, 2.09, 2.09, 2.1]}, "guest_off_its_site_Å": 0.01, "largest_move_of_a_host_atom_Å": 0.15, "the_cell's_moment_μB": 0, "highest_filled_orbital": {"eV": -0.06, "percent_on_the_guest": 0}, "lowest_empty_orbital": {"eV": 7.89, "percent_on_the_guest": 2}}}}, "DD-RSH-CAM": {"moments_and_shares": "Hirshfeld's and Voronoi's, in our DFT code", "nearest_atoms_of_the_replaced_atom_Å": {"O": [1.95, 1.95, 1.95, 1.95]}, "by_charge": {"+1": {"nearest_atoms_Å": {"O": [2.1, 2.1, 2.1, 2.1]}, "guest_off_its_site_Å": 0.01, "largest_move_of_a_host_atom_Å": 0.15, "the_cell's_moment_μB": 0, "highest_filled_orbital": {"eV": -0.07, "percent_on_the_guest": 0}, "lowest_empty_orbital": {"eV": 10.01, "percent_on_the_guest": 3}}, "-1": {"nearest_atoms_Å": {"O": [2.12, 2.16, 2.17, 2.17]}, "guest_off_its_site_Å": 0.11, "largest_move_of_a_host_atom_Å": 1.11, "the_cell's_moment_μB": 0, "highest_filled_orbital": {"eV": 6.14, "percent_on_the_guest": 19}, "lowest_empty_orbital": {"eV": 10.11, "percent_on_the_guest": 9}}}}}, "structure": {"host": {"relaxed_in": "r²SCAN", "relaxed_by": "our DFT code", "origin_choice": 2, "cell": {"a": 8.085}, "sites": [["Mg", "8a", 0.125, 0.125, 0.125], ["Al", "16d", 0.5, 0.5, 0.5], ["O", "32e", 0.2636, 0.2636, 0.2636]], "starting_structure": "a measured one from the Crystallography Open Database"}, "defect_in_r²SCAN": {"supercell_vectors_Å": [[-8.085, -4.042, 4.042], [-4.042, 4.042, 8.085], [-4.042, 8.085, -4.042]], "the_16_nearest_atoms_from_the_guest_by_charge_Å": {"+1": [["O", 1.21, -1.19, -1.21], ["O", -1.21, -1.19, 1.21], ["O", 1.2, 1.21, 1.2], ["O", -1.2, 1.21, -1.2], ["O", 0.89, -3.1, 0.89], ["O", -0.89, -3.1, -0.89], ["O", -0.89, 0.9, 3.12], ["O", 3.12, 0.9, -0.89], ["O", -3.12, -0.88, -0.89], ["O", -0.89, -0.88, -3.12], ["O", 3.12, -0.89, 0.9], ["O", 0.9, -0.89, 3.13], ["O", 0.89, 0.91, -3.12], ["O", -3.12, 0.91, 0.89], ["O", -0.89, 3.13, 0.9], ["O", 0.89, 3.13, -0.89]], "0": [["O", 1.03, 1.28, 1.25], ["O", 1.03, -1.28, -1.27], ["O", -1.5, 1.16, -1.14], ["O", -1.51, -1.17, 1.13], ["O", 2.88, -0.89, 0.88], ["O", 2.89, 0.88, -0.89], ["Al", 2.88, 1.06, 1.04], ["Al", 2.88, -1.06, -1.06], ["Mg", 1.73, 1.99, -2.01], ["O", 0.68, -0.9, 3.13], ["O", 0.68, -3.14, 0.87], ["Al", 0.82, 1.04, 3.08], ["O", 0.67, 3.18, -0.89], ["Mg", 1.79, -2.04, 2.02], ["Al", 0.82, 3.11, 1.04], ["Al", 0.83, -3.1, -1.06]]}}}, "notes": {"on all the methods": ["Charges from +1 to −1 were calculated, in a supercell of 84 atoms whose images lie 9.9 Å apart. There, at one mean-value k-point, away from Γ, VASP relaxed 16 defect structures with PBEsol, and then, with r²SCAN, the best at each charge that the defect held. A relaxation stops, often at its first step in the second functional, once it is predicted to gain under 4 meV more in the first or 8 meV in the second (16 after its first step), and that gain is counted. One that runs out of steps may have up to 50 meV left. The size correction (after Kumagai and Oba) uses a static permittivity of 8.0. Of the structures in PBEsol, 4 began from random distortions, at a charge of +1. Where PBEsol left other forms near the best there, the lowest few were relaxed in r²SCAN too. Last, two in PBEsol began from the best structure of a nearby charge. That stage found no clearly lower state that is counted.", "The 4f electrons of Gd are held in the core, so any band edge, level or trapping that they would bring is left out. At a charge of −1 the extra electrons spread widely from each of the search's usual starting structures that settled in PBEsol, whose conduction band lies too low. So three distorted starting structures were relaxed again at a k-point where that band lies 0.95 eV higher. The lowest structure that kept those electrons localised was relaxed in r²SCAN at the usual k-point, and kept them there too.", "Only the nearest neighbours are listed, so longer bonds may be left out.", "Every value leaves out spin–orbit coupling, which in r²SCAN hardly changes the host's gap.", "The host was relaxed with its symmetry kept. On a coarser k-mesh that both codes took, VASP's gap with the supercell's PAW files differs from our DFT code's in HSE06 by −0.018 eV (−0.3%), and in DD-RSH-CAM by −0.079 eV (−0.9%). The conduction-band bottom is set by our DFT code's gap, so depths below it from VASP's cells would change by as much against VASP's own.", "DD-RSH-CAM's share of exact exchange comes from the electronic permittivity in r²SCAN, and wasn't made self-consistent. Fitted to the screening in the random-phase approximation on r²SCAN's bands, its inverse range is 1.50 Å⁻¹.", "The search can still miss a lower structure. In 91 settled defects of a random sample, twelve further random starting structures at each charge that they held lowered the least energy at some Fermi level by over 0.1 eV in 11, in r²SCAN's first supercell. The median of those falls was 0.4 eV (17% of the gap), and the largest 1.9 eV. Counting unstable charges too, 27 of 424 states fell by over 0.1 eV. This record's values include no such further random structures.", "To scale any error here, 0.1 eV is 1.4% of this crystal's gap in HSE06. The tests and other runs of ours that the methods' notes cite mostly used earlier builds of the programs."], "on r²SCAN": ["Aligned by the mean electrostatic potential, HSE06's valence-band top lies 0.86 eV below r²SCAN's, and its conduction-band bottom 0.11 eV above r²SCAN's, whose gap is 6.20 eV with the supercell's settings. Unless it is said below, a deep level stays put while those edges move, so its depth changes by that edge's shift.", "With r²SCAN, VASP also relaxed the states that are stable or nearly so in a larger supercell, of 182 atoms whose images lie 12.8 Å apart, and corrected them likewise. That changed their energies by 0.00 eV at +1 and −0.07 eV at 0 with the electron trapped. The results include those changes, while the structures and the relaxation that follows a capture are the first cell's. Any other charge takes the change of the nearest one that was repeated without a trapped carrier. Counting from the valence-band top, the first cell alone gave (+1/0) at 6.90 eV.", "At the level (+1/0) the electron is localised on a single Gd (one with 4 O neighbours). Its energy is taken from the orbital that it fills, in the distorted cell with that orbital empty, since r²SCAN would spread it out, and moves with the conduction-band bottom from r²SCAN to HSE06. It isn't known whether the defect can turn negative, since no starting structure put a second electron into the first one's distortion.", "At a charge of +1, it has 4 O at 2.08 Å, where Mg had 4 O at 1.94 Å. At a charge of 0 the defect has the localised electron. 73% of its orbital is on one Gd. The Gd's 4 bonds to O, of 2.08 Å, change by between −0.02 and +0.14 Å. The Gd moves 0.24 Å relative to those neighbours.", "At a charge of −1 it or the atoms near it can rearrange, but the best such structure that was found misses being stable by 0.79 eV where it comes nearest: it has 4 O at 2.11 to 2.16 Å, where Mg had 4 O at 1.94 Å, and one O atom has moved 1.1 Å off its site.", "At a charge of 0 the defect can capture a hole from the valence-band top, which frees 6.83 eV. The atoms then move, by 3.3 amu^½ Å in mass-weighted distance, and give 1.22 eV to phonons, so the emission peaks at 5.60 eV. Of that relaxation, 0.45 eV is the correction for the cell's size, mostly for the ions' polarisation beyond it. The motion and its forces are only those within the cell. By the forces that set off that motion, the phonons' mean energy is 72 meV, and so the Huang–Rhys factor is 17. That makes the band 0.70 eV wide at half its height in the cold, and 0.74 eV at 300 K. The two states' parabolas cross 6.4 eV up, which is the classical barrier to capture without light. Any error in HSE06's gap passes into these energies. Stiff modes rule the phonons' mean energy, so the Huang–Rhys factor is a lower bound. This isn't the light of a transition within Gd's own d or f shells, which wasn't calculated. The hole is taken from its band's edge, though by this method it first traps itself in this crystal, by 0.67 eV, which would lower the zero-phonon line by as much. In our tests of an earlier version of this method in GaN, emission peaks were 0.15 to 0.9 eV too low, or 4 to 26% of its gap.", "O₂ is taken as no richer than at 1000 K and 1 bar, and all else is at 0 K. With the Fermi level less than 2.80 eV above the valence-band top its energy is below zero, so it would form until it had pushed the Fermi level back.", "HSE06 often makes so wide a gap too narrow, by a few tenths of an eV or, in the widest, by over 2 eV, so levels may lie further from one edge or both than is given, and one just inside the true gap may be missed. The edges' error also passes into the formation energies of charged states, and of those with a shallow or localised carrier.", "The chemical potentials rest on energies at 0 K in r²SCAN, by our DFT code, of the elements, the host and any competing phases, each relaxed within its symmetry and searched for lower magnetic states in small cells. Those phases were picked from lists of known and predicted crystals by earlier calculations and learned potentials' estimates, so one may have been missed. Unmeasured cells that seem to be only the host with a little of the guest weren't counted.", "The potentials depend on a compound of which our lists have no measured structure. If it isn't really so stable, the defect would usually cost less.", "In our DFT code's runs too the 4f electrons of Gd were held in the core, which can put a potential that is counted from the metal some tenths of an eV off."], "on HSE06": ["Our DFT code then relaxed the perfect cell and three of the defect's structures in HSE06, on the same lattice. The perfect cell's atoms hardly moved. The valence-band top and the gap of 7.18 eV are HSE06's by our DFT code for the crystal's own cell, whose atoms were relaxed likewise, but on a k-mesh and with its symmetry kept. That hardly changed the gap.", "At each structure's end our DFT code searched for a lower electronic state, with the net spin free. The atoms were held in that search, so it can miss a state that is lower only once they have moved. For the states that count it found none more than 0.03 eV lower.", "With r²SCAN, VASP also relaxed the states that are stable or nearly so in a larger supercell, of 182 atoms whose images lie 12.8 Å apart, and corrected them likewise. That changed their energies by 0.00 eV at +1 and −0.07 eV at 0. HSE06 wasn't run in that cell, and its energies at those charges are given the same changes. Any other charge takes the change of the nearest one that was repeated without a trapped carrier. Where its own electron is spread and not trapped, that state takes the change of the one without it.", "As the Fermi level rises through the gap, the defect's charge goes from +1 to 0. (+1/0) isn't settled: at a charge of 0, the study in r²SCAN, with self-interaction taken out, traps its electron, and the hybrid binds it less than that study does, and by under 0.6 eV if at all, starting from a structure from that study. It isn't known whether the defect can turn negative.", "Counting from the valence-band top, the study from r²SCAN's energies, in the same gap, has (+1/0) at 6.83 eV. That study's energy at a charge of 0 isn't plain r²SCAN's, whose self-interaction tends to spread a carrier. The trapped electron's energy is taken from its orbital, as calculated in the same structure without that carrier.", "At a charge of +1, it has 4 O at 2.09 Å, where Mg had 4 O at 1.94 Å.", "At a charge of −1 it can rearrange, but the best such structure that was found misses being stable by 0.23 eV where it comes nearest: it has 4 O at 2.11 to 2.16 Å, where Mg had 4 O at 1.94 Å, and one O atom has moved 1.1 Å off its site.", "The defect's own relaxation in HSE06 gained 0.01 eV at +1 and 0.01 eV at −1. With self-interaction taken out, the study in r²SCAN traps an electron 0.36 eV from the conduction-band bottom, at a charge of 0. Methods can differ by half an eV or more on such a carrier, even on one structure.", "These further numbers aren't settled. A state at a charge of 0 isn't counted, since a carrier is bound less than in r²SCAN with its self-interaction taken out. If it is counted, then by HSE06's own states, at +1, 0 and −1, (+1/0) lies 0.27 eV inside the conduction band.", "No starting structure put a second electron into the first one's distortion, so a state with two may lie lower than any here, which would deepen its level or add one.", "HSE06 often makes so wide a gap too narrow, by a few tenths of an eV or, in the widest, by over 2 eV, so levels may lie further from one edge or both than is given, and one just inside the true gap may be missed."], "on DD-RSH-CAM": ["Our DFT code then relaxed the perfect cell and three of the defect's structures in DD-RSH-CAM, on the same lattice. The perfect cell's atoms moved by up to 0.01 Å, which gained 0.05 eV, and the defect's structures were given the same moves beforehand. The valence-band top and the gap of 9.24 eV are DD-RSH-CAM's by our DFT code for the crystal's own cell, whose atoms were relaxed likewise, but on a k-mesh and with its symmetry kept. That narrowed the gap by 0.02 eV. DD-RSH-CAM's share of exact exchange falls from 100% at short range to 34% at long range, which is the inverse of the crystal's electronic permittivity, and is half way between at 0.3 Å.", "At each structure's end our DFT code searched for a lower electronic state, with the net spin free. The atoms were held in that search, so it can miss a state that is lower only once they have moved. For the states that count it found none more than 0.03 eV lower.", "With r²SCAN, VASP also relaxed the states that are stable or nearly so in a larger supercell, of 182 atoms whose images lie 12.8 Å apart, and corrected them likewise. That changed their energies by 0.00 eV at +1 and −0.07 eV at 0. DD-RSH-CAM wasn't run in that cell, and its energies at those charges are given the same changes. Any other charge takes the change of the nearest one that was repeated without a trapped carrier. Where its own electron is spread and not trapped, that state takes the change of the one without it.", "As the Fermi level rises through the gap, the defect's charge goes from +1 to −1. (+1/−1) lies 8.75 eV above the valence-band top and 0.49 eV below the conduction-band bottom. It takes more than one electron at once (negative U), and there the charge 0 lies 0.20 eV higher.", "Counting from the valence-band top, the study from r²SCAN's energies, in HSE06's gap of 7.2 eV, has (+1/0) at 6.83 eV. That puts (+1/0) 0.36 eV below HSE06's conduction-band bottom. That study's energy at a charge of 0 isn't plain r²SCAN's, whose self-interaction tends to spread a carrier. The trapped electron's energy is taken from its orbital, as calculated in the same structure without that carrier.", "At a charge of +1, it has 4 O at 2.10 Å, where Mg had 4 O at 1.95 Å. At a charge of −1, it has 4 O at 2.12 to 2.17 Å, where Mg had 4 O at 1.95 Å, and one O atom has moved 1.1 Å off its site.", "The defect's own relaxation in DD-RSH-CAM gained 0.01 eV at +1, 0.03 eV at 0 and 0.02 eV at −1. With self-interaction taken out, the study in r²SCAN traps an electron 0.36 eV from the conduction-band bottom, at a charge of 0. Methods can differ by half an eV or more on such a carrier, even on one structure.", "The following capture's numbers are only for information, and aren't settled, since one of its two states isn't counted as stable. At a charge of −1 the defect can capture a hole from the valence-band top, which frees 8.55 eV. The atoms then move, by 6.4 amu^½ Å in mass-weighted distance, and give 1.71 eV to phonons, so the emission peaks at 6.83 eV. Of that relaxation, 0.42 eV is the correction for the cell's size, mostly for the ions' polarisation beyond it. The motion and its forces are only those within the cell. Any error in DD-RSH-CAM's gap passes into these energies. So this capture's relaxation may include a step from one well to another, which one pair of parabolas doesn't describe, and no phonon energy, Huang–Rhys factor, barrier or width is given. This capture is at the level (0/−1), 8.55 eV above the valence-band top and 0.69 eV below the conduction-band bottom. That isn't among the levels above, since the state at a charge of 0 misses being stable by 0.20 eV where it comes nearest. In that state, with one unpaired electron and 43% of the atoms' spin on one Gd, it has 4 O at 2.08 to 2.24 Å, where Mg had 4 O at 1.95 Å.", "No starting structure put a second electron into the first one's distortion, so a state with two may lie lower than any here, which would deepen its level or add one.", "In our tests on oxides of Zn, Cd or main-group metals, DD-RSH-CAM's gap was usually wider than the measured one, in nine of them by 0.7 eV on average. So this gap may be too wide, and levels may lie nearer one edge or both than is given.", "This Gd has its usual valence at a charge of +1, so at −1 the last electrons may be trapped on the host's atoms beside it."]}, "run_times": ["HSE06 single point, with a search for lower states, in our DFT code (84 atoms): 163 s on 8 vCPUs (AMD EPYC).", "HSE06 relaxation, with a search for lower states, in our DFT code, 4 runs (84 atoms): 75 to 1,394 s each on 8 vCPUs (AMD EPYC, Intel Xeon).", "HSE06 band edges of the host in our DFT code (14 atoms): 12 s on 16 vCPUs (AMD EPYC).", "HSE06 relaxation of the host's own cell in our DFT code (14 atoms): 20 s on 8 vCPUs (AMD EPYC).", "HSE06 band edges of the host in our DFT code (14 atoms): 80 s on 8 vCPUs (Intel Xeon).", "DD-RSH-CAM single point, with a search for lower states, in our DFT code, 2 runs (84 atoms): 335 to 1,093 s each on 8 vCPUs (AMD EPYC, Intel Xeon).", "DD-RSH-CAM relaxation, with a search for lower states, in our DFT code, 4 runs (84 atoms): 305 to 1,186 s each on 8 vCPUs (AMD EPYC, Intel Xeon).", "DD-RSH-CAM band edges of the host in our DFT code (14 atoms): 18 s on 16 vCPUs (AMD EPYC).", "DD-RSH-CAM relaxation of the host's own cell in our DFT code (14 atoms): 108 s on 8 vCPUs (Intel Xeon).", "DD-RSH-CAM band edges of the host in our DFT code (14 atoms): 52 s on 8 vCPUs (AMD EPYC).", "HSE06 single point of a reference in our DFT code, 2 runs (2 atoms): 24 to 27 s each on 8 vCPUs (AMD EPYC).", "r²SCAN single point, with a search for lower states, in our DFT code, 3 runs (84 atoms): 34 to 102 s each on 8 vCPUs (AMD EPYC, Intel Xeon).", "r²SCAN single point of a reference in our DFT code, 2 runs (2 atoms): 4 to 6 s each on 8 vCPUs (AMD EPYC)."]}